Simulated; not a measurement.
{"formula": "CrSeS", "space_group": "P-3m1", "property": "band gap", "method": {"name": "HSE06, without phonons or spin–orbit coupling", "program": "dft", "known_error": "In our tests on 44 magnetic insulators of 3d metals, HSE06 missed the measured gap, mostly an edge of absorption, by 0.7 eV on average, and was usually too wide."}, "notes": ["Whether the gap is direct is judged in the zone of the magnetic cell, which is 4 times as large as the crystal's primitive cell and folds its bands.", "HSE06 can open a false gap in a magnetic chalcogenide, pnictide or intermetallic compound of V, Cr, Fe, Co or Ni that is really a metal, or make a real gap far too wide: in one of our tests three times the measured one.", "The remaining notes are on the crystal's structure and ground state.", "r²SCAN+rVV10 can choose the wrong magnetic order, or give one to a crystal that really has none."], "caution": "The crystal's structure or ground state is in some doubt; see the notes after the results.", "values": {"band_gap_eV": 0.58, "gap_type": "indirect", "least_direct_gap_eV": 0.76}, "structure": {"cell": {"a": 3.214, "c": 12.527}, "sites": [["Cr", "2c", 0, 0, 0.2341], ["Se", "2d", "1/3", "2/3", 0.3635], ["S", "2d", "1/3", "2/3", 0.1224]], "relaxed_in": "r²SCAN+rVV10", "starting_structure": "a calculated one from the Open Quantum Materials Database"}, "ground_state": {"method": "r²SCAN+rVV10", "program": "dft", "energy_above_hull_meV_per_atom": 205, "band_gap_eV": 0.35, "magnetic_order": "antiferromagnetic", "kind_of_order_is_decided_in_this_method": false}, "notes_on_the_results": {"notes": ["The remaining notes are on the crystal's structure and ground state.", "The magnetic order is undecided, since the states that were compared may fill their orbitals differently.", "In its magnetic order, a distortion strains the crystal by up to 0.7% and shifts atoms by up to 0.02 Å, which is averaged out in the structure that is given."]}, "run_times": {"this_property": ["HSE06 single point with band energies (24 atoms, 20 k-points, bands at 10 k-points, spin-polarised): 1.9 min on 16 vCPUs (AMD EPYC).", "PBEsol+U single point, 6 runs (24 atoms, 9 k-points, spin-polarised): 10 to 13 s each on 4 vCPUs (AMD EPYC), summing to 71 s.", "PBEsol+U search for the lowest filling of the orbitals (24 atoms, 9 k-points, spin-polarised, light settings): 9 s on 4 vCPUs (AMD EPYC).", "HSE06 single point (24 atoms, 20 k-points, spin-polarised): 75 s on 16 vCPUs (AMD EPYC).", "Together these used 55 vCPU-minutes."]}}